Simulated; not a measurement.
{"formula": "MnIrCuGa", "space_group": "F-43m", "property": "Mössbauer parameters", "of": {"nucleus": "193Ir"}, "method": {"name": "r²SCAN", "program": "dft", "known_error": "These runs use the DFT code's usual PAW data, as the ground state did."}, "notes": ["The hyperfine field rests on the calculated magnetic order, leaves out its orbital and dipolar parts, which can be as large, and isn't given as a value. It has hardly been tested at this nucleus, and may be several times off.", "Spin–orbit coupling is left out, which can move the gradients at and beside Ir. In our tests it moved some heavy elements' by next to nothing, and Bi's in Bi₂Se₃ by over half.", "The gradients are those of the magnetic state, whose order, uneven filling of the orbitals or slight distortion can give a site a gradient or an asymmetry that the structure's symmetry forbids.", "The remaining notes are on the crystal's structure and ground state.", "r²SCAN can give a metal moments that are too large, or that the real one lacks, and can choose the wrong order."], "caution": "The crystal's structure or ground state is in some doubt; see the notes after the results.", "values": {"sites": {"Ir": {"isomer_shift_mm_per_s": 0.52, "quadrupole_splitting_mm_per_s": 0.2, "Vzz_1e21_V_per_m2": 1.32, "asymmetry": 0, "Vzz_axis": "along ⟨111⟩ (along its bonds to Ga and Mn)", "contact_hyperfine_field_T": null}}}, "structure": {"cell": {"a": 6.006}, "sites": [["Mn", "4a", 0, 0, 0], ["Ir", "4c", 0.25, 0.25, 0.25], ["Cu", "4d", 0.75, 0.75, 0.75], ["Ga", "4b", 0.5, 0.5, 0.5]], "relaxed_in": "r²SCAN", "starting_structure": "a calculated one from the Open Quantum Materials Database"}, "ground_state": {"method": "r²SCAN", "program": "dft", "energy_above_hull_meV_per_atom": 17, "magnetic_order": "antiferromagnetic"}, "notes_on_the_results": {"notes": ["The parameters are for atoms at rest. Velocities are for the γ ray of 73 keV. The splitting has the sign of eQVzz, for the ground level's tabulated quadrupole moment Q of +751 mb (Stone, IAEA, INDC(NDS)-0833, 2021).", "At Ir the calculation gives a contact hyperfine field of size 48.6 T.", "By Löwdin's projections in the DFT code, Ir's d orbitals hold 8.23 electrons, and dxy + dx²−y² − (dxz + dyz)/2 − dz² is +0.03, with z along the axis of Vzz. These counts move charge from anions to cations, so they compare only between sites with like neighbours, and to about 0.03 electron. A positive imbalance makes Vzz more positive, but uneven p orbitals, which aren't counted, often outweigh it.", "The isomer shift is against Ir metal, from the density at the nucleus by a straight line that is fitted to the measured shifts of 7 sites. So few sites make the known error itself unsure, and five of them are complex ions, which we calculated in salts of our own choice.", "The structure's symmetry would allow no gradient at Ir, but the magnetic order, or a distortion too slight to be shown, breaks that symmetry.", "The remaining notes are on the crystal's structure and ground state.", "In its magnetic order, a distortion strains the crystal by up to 0.3% and shifts atoms by up to 0.05 Å, which is averaged out in the structure that is given."]}, "run_times": {"this_property": ["r²SCAN single point with electric field gradients (8 atoms, 4,000 k-points, spin-polarised): 1.7 min on 16 vCPUs (Intel Xeon).", "r²SCAN single point with electric field gradients on a coarser k-mesh as a check (8 atoms, 1,728 k-points, spin-polarised): 2.4 min on 4 vCPUs (Intel Xeon).", "r²SCAN single point (8 atoms, 2,048 k-points, spin-polarised): 66 s on 16 vCPUs (AMD EPYC).", "Together these used 54 vCPU-minutes."]}}